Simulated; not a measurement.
{"formula": "KCoAsO4", "space_group": "R-3", "property": "effective masses", "method": {"name": "r²SCAN+U without spin–orbit coupling or phonons, as the bare bands' conductivity masses, averaged over each edge's carriers at 300 K", "program": "The DFT code and BoltzTraP2 26.3.1"}, "notes": ["A carrier's mass is the harmonic mean over directions.", "The distance to the next band is the least at one k-point, among the states within 0.1 eV of the edge.", "The masses are averaged over magnetic domains.", "The moments are held in their order, which a real crystal may have lost at 300 K. Another order, even of nearly the same energy, can halve or double a heavy mass.", "Values are capped at 50 mₑ. A heavier mass is only rough, and the interpolation's noise can make it far too light.", "These masses can depend strongly on the U, and with the same U two codes differed by a quarter in one of our tests. Real carriers in such a crystal may hop as small polarons, which are left out.", "The remaining notes are on the crystal's structure and ground state.", "In our tests on oxides, the gap in r²SCAN with a U missed measured ones by 0.5 eV on average, and was about as often too wide as too narrow.", "r²SCAN+U can choose the wrong magnetic order, or give one to a crystal that really has none."], "caution": "Some of these results are doubtful; see the notes after them.", "values": {"electron_mass_mₑ": 0.47, "electron_masses_by_direction_mₑ": {"in the ab plane": 0.43, "along c": 0.59}, "electron_density_of_states_mass_mₑ": 0.46, "effective_density_of_conduction_states_at_300_K_per_cm3": 7.9e+18, "distance_to_the_next_conduction_band_of_its_spin_eV": 0.26, "hole_mass_mₑ": 12, "hole_masses_by_direction_mₑ": {"in the ab plane": 7.9, "along c": "over 50"}, "hole_density_of_states_mass_mₑ": 11, "effective_density_of_valence_states_at_300_K_per_cm3": 9.4e+20, "distance_to_the_next_valence_band_of_its_spin_eV": 0.0}, "structure": {"cell": {"a": 5.047, "c": 28.677}, "sites": [["K", "6c", 0, 0, 0.2112], ["Co", "6c", 0, 0, 0.3356], ["As", "6c", 0, 0, 0.0611], ["O", "6c", 0, 0, 0.1194], ["O", "18f", 0.0079, 0.3488, 0.6245]], "relaxed_in": "r²SCAN+U (U = 2.3 eV on Co)", "starting_structure": "a calculated one from the Open Quantum Materials Database"}, "ground_state": {"method": "r²SCAN+U", "program": "dft", "energy_above_hull_meV_per_atom": 0, "magnetic_order": "antiferromagnetic"}, "notes_on_the_results": {"notes": ["Holes: 7.87 mₑ in the ab plane and over 6400 along c, with a harmonic mean of 11.8. Their density-of-states mass, with all bands and valleys, is 11.2 mₑ. At the edge's own wavevector, the next band of its spin lies 0.47 eV lower. Among the states within 0.1 eV of the edge, that vertical distance falls to zero.", "The magnetic cell is twice as large as the crystal's primitive cell. That folds the bands, so the next band can be the same one, brought from another wavevector."], "on_the_method": {"known_error": "We have no test on magnets or on bands as narrow as its holes', whose masses depend strongly on the functional and the U, and whose real carriers often hop as small polarons."}}, "run_times": {"this_property": ["r²SCAN+U single point with band energies, 5 runs (28 atoms, 128 k-points, spin-polarised): from 42 s (bands at 68 k-points) to 4.1 min (bands at 290 k-points) on 16 vCPUs, summing to 12 min.", "BoltzTraP2, band interpolation and Boltzmann transport (28 atoms, 8 bands, 593 irreducible k-points): 8 s on 4 vCPUs (AMD EPYC).", "Together these used 3.1 vCPU-hours."]}}